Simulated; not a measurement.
{"formula": "Ba5Ta2O9(O2)", "space_group": "C2/c", "property": "electronic permittivity and Born charges", "method": {"name": "HSE06 perturbation theory, with the ions held, on the structure from r²SCAN", "program": "dft", "known_error": "In our tests of HSE06 on 19 crystals without moments, the electronic permittivity was typically 2% from the measured one, and at worst 35% too low."}, "notes": ["The indices and the reflectance, at normal incidence, hold well below the gap and above the vibrations, and the polarisability is by Clausius and Mossotti's relation. A single permittivity is a mean over directions, and the single index and the reflectance follow from the mean electronic permittivity. The principal indices are listed lowest first, and the birefringence is their spread.", "Tensors have x along a and y in the plane of a and b, and a Born tensor is that of the atom at its site's listed position, with a row for each direction of the field. An element's sites are numbered in the structure's order.", "The structure's stability wasn't tested in HSE06.", "The values leave out spin–orbit coupling.", "The remaining notes are on the crystal's structure and ground state.", "In a wide-gap oxide of Ti, V, Nb, Ta, Mo or W, the gap in r²SCAN is typically 0 to 15% below the measured edge of absorption, by our tests."], "structure": {"cell": {"a": 6.081, "b": 10.473, "c": 18.379, "beta": 91.6}, "sites": [["Ba", "4e", 0, 0.1628, 0.25], ["Ba", "8f", 0.0013, 0.4992, 0.3615], ["Ba", "8f", 0.0102, 0.1641, 0.4771], ["Ta", "8f", 0.0086, 0.1674, 0.6702], ["O", "4e", 0, 0.6859, 0.25], ["O", "8f", 0.0271, 0.0067, 0.6234], ["O", "8f", 0.1055, 0.4635, 0.5008], ["O", "8f", 0.2069, 0.2438, 0.8925], ["O", "8f", 0.2187, 0.0972, 0.757], ["O", "8f", 0.2403, 0.256, 0.3722]], "relaxed_in": "r²SCAN", "starting_structure": "a guess, made by putting other elements into another crystal's structure, and relaxing or resizing it with learned potentials"}, "values": {"electronic_permittivity": 3.72, "refractive_index": 1.93, "principal_refractive_indices": [1.912, 1.926, 1.948], "birefringence": 0.036, "reflectance_below_the_gap": 0.101, "electronic_polarisability_Å3_per_formula_unit": 33.2, "electronic_permittivity_tensor": [[3.72, 0, 0.03], [0, 3.66, 0], [0.03, 0, 3.78]], "born_charges_e": [{"site": "Ba1", "mean": 2.72, "tensor": [[2.89, 0, 0.28], [0, 2.99, 0], [0.14, 0, 2.27]]}, {"site": "Ba2", "mean": 2.77, "tensor": [[2.73, -0.06, 0.08], [-0.07, 2.64, 0.02], [0.02, 0.02, 2.94]]}, {"site": "Ba3", "mean": 3.06, "tensor": [[2.9, -0.18, 0.02], [-0.18, 2.71, 0.02], [0.09, 0, 3.57]]}, {"site": "Ta", "mean": 5.29, "tensor": [[5.07, 0.02, -0.12], [0.03, 5.12, -0.06], [-0.08, -0.05, 5.67]]}, {"site": "O1", "mean": -2.47, "tensor": [[-1.66, 0, 0.13], [0, -2.92, 0], [0.09, 0, -2.82]]}, {"site": "O2", "mean": -2.43, "tensor": [[-1.61, 0.08, 0.06], [0.13, -3.33, -0.99], [0.05, -1.01, -2.33]]}, {"site": "O3", "mean": -1.44, "tensor": [[-1.34, 0.15, 0.01], [0.16, -1.2, 0], [-0.02, 0.02, -1.79]]}, {"site": "O4", "mean": -2.43, "tensor": [[-2.71, -0.74, -1.05], [-0.75, -1.96, -0.64], [-0.99, -0.6, -2.63]]}, {"site": "O5", "mean": -2.48, "tensor": [[-2.63, 0.53, 0.02], [0.54, -1.97, 0.06], [0.02, 0.04, -2.86]]}, {"site": "O6", "mean": -2.45, "tensor": [[-3.01, -0.73, 0.77], [-0.78, -2.04, 0.4], [0.79, 0.43, -2.3]]}]}, "ground_state": {"method": "r²SCAN", "program": "dft", "energy_above_hull_meV_per_atom": 0, "magnetic_order": "none"}, "run_times": {"this_property": ["HSE06 single point (36 atoms, 9 k-points): 30 s on 16 vCPUs (Intel Xeon).", "HSE06 DFPT permittivity and Born charges with their ground state (36 atoms, 9 k-points, further k-points of its own for the field's response): 2.6 min on 32 vCPUs (Intel Xeon).", "Together these used 91 vCPU-minutes."]}}